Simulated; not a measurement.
{"formula": "Cu3Al", "space_group": "Pnma", "property": "electric field gradients and quadrupole couplings", "method": {"name": "r²SCAN", "program": "dft", "known_error": "In our tests on 74 crystals, 83 quadrupole couplings of various elements lay typically 10% from the measured ones, and within 25% four times in five, though small ones can be far off."}, "notes": ["The gradients are for atoms at rest. Vzz is the tensor's principal value of largest size. A coupling is the size of eQVzz/h, for the isotope's tabulated quadrupole moment Q (Stone, IAEA, INDC(NDS)-0833, 2021). A site's number counts its element's sites in the structure's order."], "caution": "Some of these results are doubtful; see the notes after them.", "values": {"sites": {"Cu1": {"Vzz_1e21_V_per_m2": -2.21, "asymmetry": 0.71, "Vzz_axis": "along b", "isotope": "63Cu", "quadrupole_coupling_size_MHz": 11.7, "highest_NQR_line_MHz": 6.35}, "Cu2": {"Vzz_1e21_V_per_m2": 1.9, "asymmetry": 0.8, "Vzz_axis": "at 46° to its shortest bond (to Al)", "isotope": "63Cu", "quadrupole_coupling_size_MHz": 10.1, "highest_NQR_line_MHz": 5.57}, "Al": {"Vzz_1e21_V_per_m2": -0.29, "asymmetry": 0.8, "isotope": "27Al", "quadrupole_coupling_size_MHz": 1.04, "highest_NQR_line_MHz": 0.284}}}, "structure": {"cell": {"a": 4.583, "b": 8.305, "c": 5.108}, "sites": [["Cu", "4c", 0.0727, 0.25, 0.1131], ["Cu", "8d", 0.2488, 0.0001, 0.8648], ["Al", "4c", 0.0674, 0.25, 0.604]], "relaxed_in": "r²SCAN", "starting_structure": "a calculated one from the Alexandria database"}, "ground_state": {"method": "r²SCAN", "program": "dft", "energy_above_hull_meV_per_atom": 43, "magnetic_order": "none"}, "notes_on_the_results": {"notes": ["By Löwdin's projections, Cu1's d orbitals hold 9.75 electrons, and dxy + dx²−y² − (dxz + dyz)/2 − dz² is −0.04, with z along the axis of Vzz; Cu2's d orbitals hold 9.76 electrons, and dxy + dx²−y² − (dxz + dyz)/2 − dz² is +0.04, with z along the axis of Vzz. These counts move charge from anions to cations, so they compare only between sites with like neighbours, and to about 0.03 electron. A positive imbalance makes Vzz more positive, but uneven p orbitals, which aren't counted, often outweigh it.", "At Al, a coarser mesh of k-points may change the gradient by up to a quarter, or by 0.04 × 10²¹ V/m² where it is small.", "Where the asymmetry is near 1, Vzz's sign and axis say little.", "The remaining notes are on the crystal's structure and ground state.", "The crystal lies 43 meV per atom above another structure of this formula, one from the Materials Project in space group Pmmn."]}, "run_times": {"this_property": ["r²SCAN single point with electric field gradients, 2 runs (16 atoms): 13 s (450 k-points) and 22 s (980 k-points) on 16 vCPUs (AMD EPYC).", "r²SCAN single point (16 atoms, 450 k-points): 19 s on 16 vCPUs (AMD EPYC).", "Together these used 14 vCPU-minutes."]}}